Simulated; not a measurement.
{"formula": "AgBi3O2(PO4)2", "space_group": "P1", "property": "spin–orbit splittings at the band edges", "method": {"name": "r²SCAN with spin–orbit coupling", "program": "dft", "known_error": "In our tests on 11 semiconductors with no atom heavier than tellurium, r²SCAN's split-off energies were typically 5% under the measured ones (in Carrier and Wei, arXiv:cond-mat/0403409), while its gaps are usually too narrow, and its spin splittings have had only one test against measurement (Sakano et al., arXiv:1205.3005)."}, "notes": ["The bands, and so the gap, were made self-consistent with spin–orbit coupling, with no atom moved.", "Coordinates of k are in the reciprocal axes of the conventional cell.", "The remaining notes are on the crystal's structure and ground state.", "r²SCAN puts Cu's and Ag's filled d levels too high, so such a compound's gap is typically 0.8 to 1.5 eV too narrow, and can close.", "With spin–orbit coupling a gap in r²SCAN is usually too narrow, so it needn't be nearer the real one than the gap without."], "structure": {"cell": {"a": 5.673, "b": 6.636, "c": 6.885, "alpha": 105.64, "beta": 109.56, "gamma": 99.34}, "sites": [["Ag", "1a", 0, 0, 0], ["Bi", "1a", 0.18, 0.5857, 0.072], ["Bi", "1a", 0.4304, 0.1922, 0.7336], ["Bi", "1a", 0.7499, 0.4104, 0.327], ["P", "1a", 0.3911, 0.6506, 0.6555], ["P", "1a", 0.8098, 0.9665, 0.4295], ["O", "1a", 0.2112, 0.6411, 0.4251], ["O", "1a", 0.2132, 0.5123, 0.7303], ["O", "1a", 0.3527, 0.3189, 0.064], ["O", "1a", 0.5036, 0.8876, 0.8157], ["O", "1a", 0.5965, 0.0818, 0.4408], ["O", "1a", 0.6054, 0.5406, 0.6436], ["O", "1a", 0.6696, 0.7254, 0.2754], ["O", "1a", 0.8249, 0.3502, 0.0138], ["O", "1a", 0.9751, 0.0839, 0.3334], ["O", "1a", 0.9912, 0.9746, 0.6555]], "relaxed_in": "r²SCAN", "starting_structure": "a guess, made by putting other elements into another crystal's structure, and relaxing or resizing it with learned potentials"}, "values": {"r²SCAN_gap_without_the_coupling_eV": 2.65, "r²SCAN_gap_with_the_coupling_eV": 2.19, "valence_top_at": "near k = (−0.46, 0.02, 0.48)", "conduction_bottom_at": "near k = (0.08, 0.42, −0.33)", "valence_spin_splitting_meV": 8, "valence_spin_splitting_coefficient_α_eV_Å": 0.11, "conduction_spin_splitting_meV": 220}, "ground_state": {"method": "r²SCAN", "program": "dft", "energy_above_hull_meV_per_atom": 5, "magnetic_order": "none"}, "notes_on_the_results": {"notes": ["Without the coupling, neither edge is a threefold level that lies clear of the other bands, so no split-off energy is given.", "Spins at the valence edge: the band's two branches lie 8.5 meV apart. The edge lies 0.054 Å⁻¹ from the zone-boundary point k = (0.5, 0, −0.5), where time reversal makes them meet, and 1.8 meV higher than the band there. Near that point they part by 2αk, with a linear coefficient α of 0.11 eV Å along [2 2 −3] and next to nothing across it. The spins keep mostly to one axis, along [0 1 0]. Their component along it makes up 92% of their squared length, with each direction of k weighted by its splitting squared. Rashba's pattern makes up 29% of the spins' squared length, with the same weights.", "Spins at the conduction edge: the band's two branches lie 216 meV apart, with their spins roughly along [1 1 3]. The edge is a valley away from the k-points at which time reversal makes them meet, so it has no linear coefficient. Of such points the band comes nearest to the edge at the zone-boundary point k = (0, 0.5, −0.5), 57 meV higher, near which its branches part by 2αk, with α of 0.93 eV Å roughly along [1 0 0], 0.31 roughly along [1 1 3], and next to nothing at right angles to both."]}, "run_times": {"this_property": ["r²SCAN+SOC single point with band energies (16 atoms, 48 k-points, with a search for the band edges over many further k-points): 79 s on 16 vCPUs (AMD EPYC)."]}}